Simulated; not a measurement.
{"formula": "YOF", "space_group": "P4/nmm", "property": "core-level binding energy in X-ray photoemission", "of": {"line": "F 1s"}, "method": {"name": "HSE06 without the valence electrons' spin–orbit coupling, with a core electron taken out of one atom in a supercell of 48 atoms, and the valence electrons relaxed (ΔSCF)", "program": "dft", "known_error": "In our tests without moments, this calculation in HSE06 missed 25 measured lines of B to Ti by 0.45 eV on average, mostly on the low side."}, "notes": ["The hole leaves the supercell charged. The DFT code adds 0.75 eV for its periodic images, with the electrons' permittivity of 2.9 to 3.4 that it gives in r²SCAN.", "Counted from the valence band's top, an energy tells as much of that top as of the atom's charge, and a spectrum that is counted from the Fermi level would lie higher.", "The energies are the calculation's own, with no measured line to set their scale. In the supercell, the DFT code's search for a lower state of the electrons was off. Satellites, vibrations and surfaces are left out.", "The remaining notes are on the crystal's structure and ground state.", "A real form can lie above another if it is made at high pressure or temperature. DFT can also misrank two forms, as r²SCAN puts rutile above anatase, and hcp Co above bcc.", "The gap in r²SCAN is typically 20 to 30% too narrow, by our tests."], "structure": {"origin_choice": 2, "cell": {"a": 3.833, "c": 5.45}, "sites": [["Y", "2c", 0.25, 0.25, 0.2113], ["O", "2a", 0.75, 0.25, 0], ["F", "2b", 0.75, 0.25, 0.5]], "relaxed_in": "r²SCAN", "starting_structure": "a calculated one from the Materials Project"}, "values": {"binding_energy_from_the_valence_band_top_eV": 681.71, "counted_from": "the valence band's top"}, "ground_state": {"method": "r²SCAN", "program": "dft", "energy_above_hull_meV_per_atom": 17, "magnetic_order": "none"}, "notes_on_the_results": {"notes": ["The same calculation in plain r²SCAN gives 683.35 eV. Part of that difference is the core's own, and alike in all of the element's crystals.", "The remaining notes are on the crystal's structure and ground state.", "The crystal lies 17 meV per atom above another structure of this formula, a measured one (COD 2106385) in space group R-3m."]}, "run_times": {"this_property": ["HSE06 single point (6 atoms, 64 k-points): 7 s on 16 vCPUs (AMD EPYC).", "r²SCAN DFPT permittivity and Born charges with their ground state (6 atoms, 108 k-points, further k-points of its own for the field's response): 9 s on 4 vCPUs (AMD EPYC).", "pydefect, image-charge correction: 2 s on 4 vCPUs (AMD EPYC).", "HSE06 ΔSCF core-level binding energy from a ground state and a spin-polarised core-hole run (48 atoms, 2×2×2 k-mesh): 6.1 min on 16 vCPUs (AMD EPYC).", "r²SCAN single point (6 atoms, 64 k-points): 5 s on 4 vCPUs (AMD EPYC).", "r²SCAN ΔSCF core-level binding energy from a ground state and a spin-polarised core-hole run (48 atoms, 2×2×2 k-mesh): 25 s on 16 vCPUs (AMD EPYC).", "Together these used 1.8 vCPU-hours."]}}